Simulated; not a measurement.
{"formula": "Tl3U3ZrS8", "space_group": "R-3m", "property": "orbital make-up of the electronic states", "method": {"name": "r²SCAN+rVV10, with Löwdin's projections of the states", "program": "our DFT code", "known_error": "In our tests on 61 crystals, our DFT code and VASP agreed within 0.05 eV on a centre and 1 point on a share nine times in ten, but another choice of orbitals often changes a share by 10 to 60% of itself, and typically moves a centre by 0.1 eV, or by 0.3 for an early metal's d and 0.7 for a metal's p."}, "notes": ["Our DFT code projects the states on free atoms' orbitals, made orthogonal by Löwdin's method, and our own script averages over energy, so counts and shares are approximate.", "A shell's centre is the mean energy of the middle 80% of its filled states, over all its element's atoms, and its marks are the means around their 10% and 90% points. Its count includes its share of the bonds, so a formally empty shell has one too.", "In reality the 5f states of U are much changed by spin–orbit coupling and by correlation, which are left out, so their figures are only a rough guide.", "Densities of states are of both spins, and are converged to about 5%, except beside narrow peaks and in dips. Those at the Fermi level are averaged over about 0.1 eV, so beside a steep edge they take in its tail.", "The rest of the states lies in shells that aren't named, such as most elements' outer s, or in no orbital, as between the atoms. Most metals' empty p shells aren't projected on, so their neighbours' counts and shares take in part of that weight.", "The d shell of U is wide enough to take in part of the neighbours' states, so its weight in the filled states and at the Fermi level can be too high.", "These states are calculated without spin–orbit coupling, which would split Tl 6p.", "The remaining notes are on the crystal's structure and ground state.", "A partly filled 5f shell has several states in r²SCAN, and a calculation can end in one that is up to 0.1 eV per atom above the lowest, with another gap and another ranking of the magnetic orders.", "The ground state's moments on uranium are the spins alone, without the orbital moments that spin–orbit coupling brings. The real moments on uranium, and their order, may be quite different, or they may vanish.", "r²SCAN puts the filled 5f levels of uranium too high and the empty ones too low, which can close a gap, and then makes its magnetic order unreliable.", "r²SCAN+rVV10 can give a metal moments that are too large, or that the real one lacks, and can choose the wrong order."], "caution": "The crystal's structure or ground state is in some doubt; see the notes after the results.", "structure": {"cell": {"a": 7.893, "c": 22.777}, "sites": [["Tl", "9d", 0.5, 0, 0.5], ["U", "9e", 0.5, 0, 0], ["Zr", "3a", 0, 0, 0], ["S", "6c", 0, 0, 0.2638], ["S", "18h", 0.1571, 0.8429, 0.0656]], "relaxed_in": "r²SCAN+rVV10", "starting_structure": "a calculated one from the Alexandria database"}, "values": {"filled_shells": {"Tl 6s": {"electrons_per_atom": 1.9, "centre_eV": -5.81, "lower_mark_eV": -7.5, "upper_mark_eV": -2.7}, "Tl 6p": {"electrons_per_atom": 0.9, "centre_eV": null, "lower_mark_eV": null, "upper_mark_eV": -3.0}, "U 6d": {"electrons_per_atom": 2.2, "centre_eV": null, "lower_mark_eV": null, "upper_mark_eV": -1.9}, "U 5f": {"electrons_per_atom": 3.0, "centre_eV": -0.96, "lower_mark_eV": -3.4, "upper_mark_eV": -0.3}, "Zr 4d": {"electrons_per_atom": 2.6, "centre_eV": null, "lower_mark_eV": null, "upper_mark_eV": -1.1}, "S 3p": {"electrons_per_atom": 4.5, "centre_eV": -4.04, "lower_mark_eV": -5.6, "upper_mark_eV": -2.9}}, "states_at_the_fermi_level_per_eV_per_atom": 0.18, "mean_states_per_eV_per_atom_in_ranges_from_the_fermi_level": {"−1.5 to 0 eV": 0.4, "−0.3 to 0 eV": 0.2, "0 to 0.3 eV": 0.26, "0 to 1.5 eV": 1.08}, "shares_at_the_fermi_level_percent": {"U 5f": 61, "U 6d": 13, "S 3p": 11, "Zr 4d": 10, "Tl 6p": 2, "the rest": 3}, "states_at_the_fermi_level_per_eV_per_atom_of_its_element": {"Tl 6s": 0.001, "Tl 6p": 0.016, "U 6d": 0.12, "U 5f": 0.54, "Zr 4d": 0.27, "S 3p": 0.037}}, "ground_state": {"method": "r²SCAN+rVV10", "program": "our DFT code", "energy_above_hull_meV_per_atom": 63, "magnetic_order": "ferromagnetic", "kind_of_order_is_decided_in_this_method": false}, "notes_on_the_results": {"notes": ["Part of Tl 6p lies far down, among the s bands, which pull its lower mark down to −13.7 eV, and can pull its centre too, which comes out at −6.06 eV, so neither is given as a value.", "Part of U 6d lies far down, among the s bands, which pull its lower mark down to −13.8 eV, and can pull its centre too, which comes out at −5.50 eV, so neither is given as a value.", "Part of Zr 4d lies far down, among the s bands, which pull its lower mark down to −10.3 eV, and can pull its centre too, which comes out at −4.30 eV, so neither is given as a value.", "Energies are from the Fermi level, and states are counted down to −12 eV, or −17 for Tl 6s, Tl 6p, U 6d, Zr 4d and S 3p. A shell may have gaps between its marks, so its centre is a mean and needn't be a level. Weight in a distant band can pull a mark far out, and the centre too.", "Within 1.5 eV of the Fermi level the density of states, per eV and atom and averaged over about 0.1 eV, is highest (2.01) at +1.05 eV. Unaveraged, it is under 0.002, as in a gap or a very light band, from about −2.02 to −1.02 eV.", "The remaining notes are on the crystal's structure and ground state.", "The magnetic order is undecided, since the lowest states are too close to rank with confidence.", "The ground state's bands, in r²SCAN+rVV10, touch or overlap only slightly, and that functional can close a real gap.", "Spin–orbit coupling takes the ground state's density of states at the Fermi level from 0.18 to 0.50 per eV per atom."]}, "run_times": {"this_property": ["Our DFT code, r²SCAN+rVV10 single point with density of states (15 atoms, 6×6×6 k-mesh, 10×10×10 k-mesh for the density of states, spin-polarised): 2.9 min on 16 vCPUs (Intel Xeon)."]}}